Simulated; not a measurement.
{"material": "P4₂/mnm IrO₂(100) on Pm-3m FeCo(110)", "family": "joints between two conductors", "design": {"substrate": "FeCo", "film": "IrO2", "fit": 1}, "method": "One abrupt interface between two stoichiometric slabs in vacuum, at 0 K, with the film strained to the substrate. Indices are on the axes of each space group's standard setting. Each crystal was relaxed beforehand in r²SCAN+rVV10 in VASP. The learned potential PET-MAD ranked its faces and endings, and with D3 chose the arrangement, and but for magnetic metals and some other magnets set the film's thinning and inner displacements and each slab's far face, which DFT holds as they are. r²SCAN+rVV10 in our DFT code (PAW, 480 eV, dipole correction) relaxed up to 6 Å on each side of the interface, and the same atoms of each slab alone, for up to three pairs of endings. The values are those of the pair with the highest work of separation less the cost of its two cuts, which is the potential's less what the bare slabs gain in DFT.", "check_against_measurements": {"summary": "The works were compared with published values for 30 pairs. The 6 pairs of solid elements, whose values rest on estimated surface energies, were 0.27 J/m² off (root mean square), but the 24 of a metal on a carbide, nitride or boride, mostly measured as liquid drops and then raised by 28% (the median by which the solid metals' calculated surface energies exceed their liquids' measured surface tensions), were 1.3 J/m² too high on average, and their differences hardly beat predicting none (1.15 against 1.26 J/m²). The work functions of 41 faces, nearly all of elements, were 0.31 eV off, and 0.11 eV too low on average. Works between other compounds, and the distance, are unchecked. About a fifth of the library was added after this comparison: most of its magnets, ordered alloys and semimetals, every crystal of over 24 atoms, and those with Pr, Nd or a noble gas.", "properties": {"work of separation": {"bar": "missed, with an error in a change of 1.18 J/m², against a bar of 0.45 and 1.44 for predicting no change", "least_change_taken_as_resolved": "1.45 J/m²"}, "contact potential": {"bar": "missed, with an error in a change of 0.41 eV, against a bar of 0.30 and 0.82 for predicting no change", "least_change_taken_as_resolved": "0.45 eV"}}}, "warnings": ["Nothing tests how far the two crystals would react in time, or whether this interface could be grown. Other faces, endings or oxygen contents can give very different values."], "caution": "Some of these results are doubtful; see the notes after them.", "substrate": {"formula": "FeCo", "space_group": "Pm-3m", "lattice_lengths_A": [2.828, 2.828, 2.828], "face": "(110)", "cells_in_the_ending": 1, "outer_planes_before_relaxing": "FeCo, FeCo at 2.0 Å", "on_the_relaxed_bare_face": "each element's outermost atom lies at a depth of 0.0 Å for Fe and 0.1 Å for Co", "bare_work_function_eV": 5.02}, "film": {"formula": "IrO2", "space_group": "P4_2/mnm", "lattice_lengths_A": [4.47, 4.47, 3.159], "face": "(100)", "cells_in_the_ending": 1, "outer_planes_before_relaxing": "O, Ir at 0.9 Å, O at 1.7 Å, O at 2.2 Å", "on_the_relaxed_bare_face": "each element's outermost atom lies at a depth of 0.0 Å for O and 0.9 Å for Ir", "note": "The lattice lengths are the unstrained crystal's, and the bare levels the strained film's.", "bare_work_function_eV": 6.31}, "fit": "3 cells of IrO₂(100) on 4 of FeCo(110), with [01-1] along [001], in 45.2 Å² and 102 atoms; the film is strained by +3.4% and +3.3% in the plane and −4.5% along its normal", "values": {"work_of_separation_J_per_m2": 3.65, "shortest_distance_across_A": 1.87, "contact_potential_eV": 1.29}, "standard_errors": {}, "definitions": {"work_of_separation_J_per_m2": "The energy to part the interface into two relaxed slabs, with the film still strained.", "shortest_distance_across_A": "The shortest distance between an atom of the substrate and one of the film.", "contact_potential_eV": "The film's work function less the substrate's, on the bare faces that join."}, "search": ["the learned potential PET-MAD, with D3's dispersion, relaxed 32 placings, and has a work of separation of 4.26 J/m² for this one", "FeCo ends, before relaxing and in one cell of its face, in FeCo, FeCo at 2.0 Å", "IrO₂ ends, before relaxing and in one cell of its face, in O, Ir at 0.9 Å, O at 1.7 Å, O at 2.2 Å", "the potential has no spin, and was given Cr in place of Fe and Ni in place of Co", "in the search, ferromagnetic FeCo kept its bulk's structure throughout"], "other_endings": [], "bonding": "shortest distance across 1.87 Å (O–Fe, the film's atom first); contacts within 1.17 times their covalent radii and 0.7 Å of both atoms' shortest: O–Fe 11.1 per nm² at 1.87–2.03 Å, O–Co 6.6 per nm² at 1.99–2.19 Å, Ir–Fe 2.2 per nm² at 2.38 Å, Ir–Co 2.2 per nm² at 2.40 Å", "structure": {"cell_A": [[5.656, 0.0, 0.0], [0.0, 7.999, 0.0], [0.0, 0.0, 38.4]], "symbols": "Fe Co Fe Co Fe Co Fe Co Fe Co Fe Co Fe Co Fe Co Fe Co Fe Co Fe Co Fe Co Fe Co Fe Co Fe Co Fe Co Fe Co Fe Co Fe Co Fe Co Fe Co Fe Co Fe Co Fe Co O Ir O O Ir O O Ir O O Ir O O Ir O O Ir O O Ir O O Ir O O Ir O O Ir O O Ir O O Ir O O Ir O O Ir O O Ir O O Ir O O Ir O O Ir O", "substrate_atoms": 48, "positions_from_the_learned_potential_A": [[0.0, 2.0, 7.26], [1.41, 0.0, 7.26], [0.0, 0.0, 9.26], [1.41, 2.0, 9.26], [0.0, 2.0, 11.26], [1.41, 0.0, 11.26], [0.0, 0.0, 13.26], [1.41, 2.0, 13.26], [0.0, 2.0, 15.26], [1.41, 0.0, 15.26], [0.0, 0.0, 17.26], [1.41, 2.0, 17.26], [0.0, 6.0, 7.26], [1.41, 4.0, 7.26], [0.0, 4.0, 9.26], [1.41, 6.0, 9.26], [0.0, 6.0, 11.26], [1.41, 4.0, 11.26], [0.0, 4.0, 13.26], [1.41, 6.0, 13.26], [0.0, 6.0, 15.26], [1.41, 4.0, 15.26], [0.0, 4.0, 17.26], [1.41, 6.0, 17.26], [2.83, 2.0, 7.26], [4.24, 0.0, 7.26], [2.83, 0.0, 9.26], [4.24, 2.0, 9.26], [2.83, 2.0, 11.26], [4.24, 0.0, 11.26], [2.83, 0.0, 13.26], [4.24, 2.0, 13.26], [2.83, 2.0, 15.26], [4.24, 0.0, 15.26], [2.83, 0.0, 17.26], [4.24, 2.0, 17.26], [2.83, 6.0, 7.26], [4.24, 4.0, 7.26], [2.83, 4.0, 9.26], [4.24, 6.0, 9.26], [2.83, 6.0, 11.26], [4.24, 4.0, 11.26], [2.83, 4.0, 13.26], [4.24, 6.0, 13.26], [2.83, 6.0, 15.26], [4.24, 4.0, 15.26], [2.83, 4.0, 17.26], [4.24, 6.0, 17.26], [3.39, 7.3, 31.14], [4.8, 0.3, 30.19], [4.6, 6.44, 29.38], [3.59, 1.15, 28.97], [2.0, 0.28, 28.08], [0.37, 7.43, 27.22], [3.19, 7.43, 26.77], [4.83, 0.28, 25.93], [4.6, 6.43, 25.12], [3.66, 1.1, 24.59], [2.01, 0.27, 23.78], [0.35, 7.44, 22.97], [3.17, 7.42, 22.44], [4.85, 0.26, 21.64], [4.59, 6.42, 20.81], [3.72, 1.06, 20.24], [2.12, 0.4, 19.32], [0.26, 7.6, 18.94], [5.28, 1.97, 31.14], [1.03, 2.97, 30.19], [0.83, 1.11, 29.38], [5.47, 3.82, 28.97], [3.89, 2.94, 28.08], [2.26, 2.1, 27.22], [5.08, 2.1, 26.77], [1.06, 2.94, 25.93], [0.83, 1.1, 25.12], [5.55, 3.76, 24.59], [3.89, 2.94, 23.79], [2.23, 2.11, 22.97], [5.06, 2.1, 22.46], [1.05, 2.94, 21.64], [0.86, 1.15, 20.85], [5.55, 3.78, 20.31], [3.92, 2.8, 19.45], [1.41, 3.51, 18.27], [1.51, 4.63, 31.14], [2.91, 5.64, 30.19], [2.71, 3.77, 29.38], [1.7, 6.49, 28.97], [0.12, 5.61, 28.08], [4.14, 4.76, 27.22], [1.31, 4.77, 26.77], [2.95, 5.61, 25.93], [2.72, 3.77, 25.12], [1.78, 6.43, 24.59], [0.12, 5.6, 23.78], [4.12, 4.77, 22.97], [1.3, 4.77, 22.46], [2.94, 5.58, 21.62], [2.71, 3.73, 20.81], [1.84, 6.35, 20.21], [0.16, 5.62, 19.46], [4.18, 4.61, 18.49]], "relaxed_positions_A": [[0.0, 2.0, 7.26], [1.41, 0.0, 7.26], [0.0, 0.0, 9.26], [1.41, 2.0, 9.26], [0.0, 2.0, 11.26], [1.41, 0.0, 11.26], [0.0, 0.0, 13.25], [1.41, 2.0, 13.25], [0.03, 2.0, 15.28], [1.4, 0.01, 15.26], [-0.05, 0.05, 17.34], [1.46, 2.0, 17.34], [0.0, 6.0, 7.26], [1.41, 4.0, 7.26], [0.0, 4.0, 9.26], [1.41, 6.0, 9.26], [0.0, 6.0, 11.26], [1.41, 4.0, 11.26], [0.0, 4.0, 13.25], [1.41, 6.0, 13.26], [-0.01, 6.01, 15.28], [1.42, 4.0, 15.24], [-0.06, 3.97, 17.22], [1.39, 6.03, 17.18], [2.83, 2.0, 7.26], [4.24, 0.0, 7.26], [2.83, 0.0, 9.26], [4.24, 2.0, 9.26], [2.83, 2.0, 11.26], [4.24, 0.0, 11.26], [2.83, 0.0, 13.26], [4.24, 2.0, 13.26], [2.8, 2.0, 15.25], [4.26, 0.01, 15.23], [2.89, 0.05, 17.2], [4.24, 1.95, 17.13], [2.83, 6.0, 7.26], [4.24, 4.0, 7.26], [2.83, 4.0, 9.26], [4.24, 6.0, 9.26], [2.83, 6.0, 11.26], [4.24, 4.0, 11.26], [2.83, 4.0, 13.25], [4.24, 6.0, 13.25], [2.83, 6.01, 15.27], [4.24, 4.0, 15.22], [2.91, 4.01, 17.27], [4.17, 6.03, 17.22], [3.61, 6.87, 31.18], [5.02, -0.13, 30.23], [4.81, 6.01, 29.42], [3.81, 0.73, 29.02], [2.22, -0.15, 28.12], [0.59, 7.0, 27.27], [3.41, 7.01, 26.81], [5.05, -0.15, 25.97], [4.82, 6.0, 25.17], [3.88, 0.67, 24.63], [2.23, -0.16, 23.82], [0.57, 7.01, 23.01], [3.41, 7.0, 22.51], [5.06, -0.15, 21.69], [4.78, 6.05, 20.86], [3.94, 0.63, 20.27], [2.3, -0.13, 19.5], [0.6, 6.96, 18.76], [5.5, 1.54, 31.18], [1.24, 2.54, 30.23], [1.04, 0.68, 29.42], [5.69, 3.39, 29.02], [4.1, 2.52, 28.12], [2.47, 1.67, 27.27], [5.29, 1.67, 26.81], [1.28, 2.51, 25.97], [1.05, 0.67, 25.17], [5.76, 3.33, 24.63], [4.11, 2.5, 23.83], [2.48, 1.67, 22.99], [5.3, 1.66, 22.53], [1.27, 2.5, 21.69], [1.03, 0.71, 20.82], [5.68, 3.32, 20.43], [4.08, 2.39, 19.49], [1.44, 3.9, 18.43], [1.72, 4.2, 31.18], [3.13, 5.21, 30.23], [2.93, 3.35, 29.42], [1.92, 6.06, 29.02], [0.33, 5.18, 28.12], [4.36, 4.33, 27.27], [1.52, 4.34, 26.81], [3.16, 5.18, 25.97], [2.94, 3.34, 25.17], [1.99, 6.0, 24.63], [0.34, 5.17, 23.83], [4.36, 4.33, 23.02], [1.53, 4.33, 22.53], [3.17, 5.16, 21.7], [2.9, 3.32, 20.84], [2.02, 5.95, 20.39], [0.34, 5.12, 19.67], [4.29, 4.45, 18.7]], "largest_force_eV_per_A": 0.096}, "notes_on_the_results": {"warnings": ["The joined cell has rearranged, moving an atom of O in IrO₂ by 2.5 Å, and another search could end elsewhere.", "The crystals have begun to react or mix, and the values include that. These atoms have lost at least half of their shortest bonds to their own crystal, and are bonded to the other: 1 O of IrO₂ (from Ir to Fe)."]}, "run_times": ["structure search with the learned potential PET-MAD and D3 (102 atoms): 264 s on 16 vCPUs (AMD EPYC).", "r²SCAN+rVV10 relaxation of a slab in our DFT code, 3 runs (48 to 102 atoms): 49 to 3,280 s each on 16 vCPUs (AMD EPYC, Intel Xeon).", "r²SCAN+rVV10 relaxation of a slab in our DFT code (102 atoms): 3,657 s on 16 vCPUs (Intel Xeon).", "r²SCAN+rVV10 single point of a slab in our DFT code, 3 runs (48 to 102 atoms): 45 to 1,495 s each on 16 vCPUs (AMD EPYC, Intel Xeon)."]}